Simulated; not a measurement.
{"formula": "VRuSb", "space_group": "F-43m", "property": "point defect", "of": {"defect": "Ge on Sb's site"}, "method": {"name": "r²SCAN supercell at one k-point, searched from several starting structures in PBEsol, corrected for its size, and set against HSE06's band edges", "program": "VASP 6.6.1, with our DFT code for the band edges and the permittivity, and pydefect 0.10.1 for the correction", "known_error": "Twenty-four acceptors' levels were 0.26 eV from measured ones on average, and mostly too deep; formation energies were 0.5 eV off for Schottky and Frenkel pairs, nearly all in halides, and a like calculation of neutral oxygen vacancies was 0.8 eV off."}, "notes": ["Charges from +1 to −1 were calculated, in a supercell of 48 atoms whose images lie 10.4 Å apart. There, at one mean-value k-point, away from Γ, VASP relaxed eight defect structures with PBEsol, and then, with r²SCAN, the best at each charge that the defect held. A relaxation stops, often at its first step in the second functional, once it is predicted to gain under 4 meV more in the first or 8 meV in the second, and that gain is counted. One that runs out of steps may have up to 50 meV left. The size correction (after Kumagai and Oba) uses a static permittivity of 49.", "This method can miss carriers that trap themselves on low-spin Co in its oxides, so it may miss one on Ru here, and a shallow level may in truth be deep.", "Only the nearest neighbours are listed, so longer bonds may be left out."], "caution": "The crystal's structure or ground state is in some doubt; see the notes after the results.", "values": {"host_band_gap_eV": 1.16, "stable_charges": [0, -1], "transition_levels": [{"charges": "0/-1", "above_valence_band_eV": 0.01, "below_conduction_band_eV": 1.16, "kind": "shallow acceptor"}], "formation_energy_with_fermi_level_at_valence_band_top_eV": {"0": 1.28, "-1": 1.28}, "formation_energy_with_fermi_level_in_mid_gap_eV": 0.7, "growth_for_these_energies": {"favours_the_defect": "most", "chemical_potentials_from_elements_at_0_K_eV": {"Ge": -0.71, "Sb": -0.29}, "in_equilibrium_with": ["the phases into which the crystal would decompose, in its place", "solid RuSb₂ from the Materials Project", "solid V₂Ru from OQMD", "solid V₅RuGe₂ (structure by analogy)", "solid Ru₂VGe from the Materials Project"]}}, "structure": {"cell": {"a": 6.007}, "sites": [["V", "4a", 0, 0, 0], ["Ru", "4c", 0.25, 0.25, 0.25], ["Sb", "4b", 0.5, 0.5, 0.5]], "relaxed_in": "r²SCAN", "starting_structure": "a calculated one from the Materials Project"}, "ground_state": {"method": "r²SCAN", "program": "our DFT code", "energy_above_hull_meV_per_atom": 14, "magnetic_order": "none"}, "notes_on_the_results": {"notes": ["Aligned by the mean electrostatic potential, HSE06's valence-band top lies 0.28 eV below r²SCAN's, and its conduction-band bottom 0.45 eV above r²SCAN's, whose gap is 0.44 eV with the supercell's settings. These values leave out spin–orbit coupling, which narrows the ground state's gap by 0.03 eV. Unless it is said below, a deep level stays put while those edges move, so its depth changes by that edge's shift.", "The level (0/−1) is shallow: no deeper state of its hole was found by a search that began in PBEsol, and a hydrogen-like model with a calculated band mass of 0.89 free-electron masses binds it by under 0.01 eV.", "At a charge of −1, it has 4 Ru at 2.53 Å and 6 V at 2.94 Å, where Sb had 4 Ru at 2.60 Å and 6 V at 3.00 Å.", "These energies put the crystal 14 meV per atom above its competing phases of other formulas, which is within the functional's error, so it is taken as level with them, which narrows the chemical potentials' range or fixes them.", "The remaining notes are on the crystal's structure and ground state.", "In r²SCAN, a gap as narrow as this crystal's is often half the real one, or less."]}, "run_times": {"this_property": ["Our DFT code, r²SCAN single point (3 atoms, 6×6×6 k-mesh): 3 s on 4 vCPUs (AMD EPYC).", "Our DFT code, HSE06 single point with band energies (3 atoms, 7×7×7 k-mesh, bands at 7 k-points): 32 s on 16 vCPUs (AMD EPYC).", "Our DFT code, r²SCAN single point with band energies (3 atoms, 7×7×7 k-mesh, bands at 4 k-points): 3 s on 4 vCPUs (AMD EPYC).", "Our DFT code, r²SCAN DFPT Γ-point phonons, permittivity and Born charges with their ground state (3 atoms, 432 k-points, further k-points of its own for the field's response): 19 s on 4 vCPUs (AMD EPYC).", "pydefect, finite-size charge corrections, 7 runs: 2 to 3 s each on 4 vCPUs (AMD EPYC), summing to 15 s.", "Its runs, timed or not, include those on the perfect crystal, and any on an element, but not those behind its hull of competing phases."]}}